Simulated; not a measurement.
{"formula": "YVO4", "space_group": "I4_1/amd", "property": "the electronic and static permittivities, Born charges and optical vibrations at Γ", "method": {"name": "the dielectric response, starting from the crystal as relaxed in r²SCAN", "program": "our DFT code", "run_in": "r²SCAN", "as_run": ["Our DFT code calculated the response to a field and the vibrations at Γ by perturbation theory in r²SCAN, for the relaxed crystal."], "by_quantity": ["birefringence: r²SCAN, of the electrons alone, at long wavelengths; in size", "refractive index: r²SCAN, of the electrons alone, at long wavelengths"], "in_general": "Perturbation theory gives the electronic permittivity and, except in most magnets, the Born charges. Where it can't take the ground state's functional, another stands in. Harmonic vibrations give the ions' part. Against measurements, r²SCAN's electronic permittivity was typically 5% off (HSE06's 2%), at worst 31% high or 66% low, and the top frequency 3%. Across 120 crystals, r²SCAN's static permittivity was typically 4% off below 20, and 21% above. Our DFT code gives the electrons' response and force constants. A repeat uses VASP. Our own scripts take slopes where runs give only forces or Berry phases, impose symmetry and sum rules, find the modes, and apply Gonze and Lee's formulas."}, "notes": ["Our DFT code calculated the response to a field and the vibrations at Γ by perturbation theory in r²SCAN, for the relaxed crystal."], "values": {"electronic_permittivity": 3.96, "static_permittivity": 11.2, "refractive_index": 1.99, "birefringence": 0.189, "lowest_optical_vibration_at_Γ_in_cm⁻¹": 92, "highest_vibration_at_Γ_without_the_longitudinal_shift_in_cm⁻¹": 914, "highest_vibration_at_Γ_with_the_longitudinal_shift_in_cm⁻¹": 968}, "structure": {"origin_choice": 2, "cell": {"a": 7.129, "c": 6.284}, "sites": [["Y", "4a", 0, 0.75, 0.125], ["V", "4b", 0, 0.25, 0.375], ["O", "16h", 0, 0.066, 0.2014]], "relaxed_in": "r²SCAN", "starting_structure": "a measured one from the Crystallography Open Database"}, "notes_on_the_results": {"notes": ["Electronic permittivity ε∞, with the ions held: 3.71 in the plane of a and b and 4.47 along c, with a mean of 3.96. Well below the gap and above the vibrations, the mean gives a refractive index of 1.990, and the birefringence is 0.189, with the higher index for a field along c.", "Born charges in e, as means over directions: Y +4.37, V +3.82 (principal values +3.38, +3.38 and +4.70), O −2.05 (principal values −3.87, −1.46 and −0.81).", "Static permittivity, with the ions free and the cell held: 9.30 in the plane of a and b and 14.9 along c, with a mean of 11.2. Of the 7.20 that the ions add to the mean, 2.95 comes from the vibration at 232 cm⁻¹ (kinetic energy 52% Y and 42% O), 1.90 from that at 197 cm⁻¹ (39% O, 38% Y and 23% V) and 0.94 from that at 793 cm⁻¹ (68% O and 32% V). The polar vibrations' mean frequency, weighted by what each adds and taken over inverse squares, is 246 cm⁻¹.", "Optical vibrations at Γ, without the longitudinal shift, run from 92 to 914 cm⁻¹, and number 33. The lowest one's kinetic energy is 100% O, and the highest one's 100% O. With the field that a long polar wave brings, the highest frequency in any direction is 968 cm⁻¹, and that vibration's kinetic energy is 66% O and 33% V."]}, "run_times": {"this_calculation": ["Our DFT code, r²SCAN DFPT Γ-point phonons, permittivity and Born charges with their ground state (12 atoms, 4×4×4 k-mesh): 66 s on 16 vCPUs (AMD EPYC)."]}}